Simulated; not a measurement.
{"formula": "CaMo(PO4)2", "space_group": "C2/m", "property": "effective masses", "method": {"name": "r²SCAN+U without spin–orbit coupling or phonons, as the bare bands' conductivity masses, averaged over each edge's carriers at 300 K", "program": "The DFT code and BoltzTraP2 26.3.1", "known_error": "We have no test on magnets or on bands as narrow as its electrons' and holes', whose masses depend strongly on the functional and the U, and whose real carriers often hop as small polarons."}, "notes": ["A carrier's mass is the harmonic mean over directions.", "The distance to the next band is the least at one k-point, among the states within 0.1 eV of the edge.", "The masses are averaged over magnetic domains.", "The moments are held in their order, which a real crystal may have lost at 300 K. Another order, even of nearly the same energy, can halve or double a heavy mass.", "Values are capped at 50 mₑ. A heavier mass is only rough, and the interpolation's noise can make it far too light.", "These masses can depend strongly on the U, and with the same U two codes differed by a quarter in one of our tests. Real carriers in such a crystal may hop as small polarons, which are left out.", "The remaining notes are on the crystal's structure and ground state.", "The gap in r²SCAN+U may be too narrow, but a U on Mo or W can also open a gap in a crystal that is really a metal.", "r²SCAN+U can choose the wrong magnetic order, or give one to a crystal that really has none."], "structure": {"cell": {"a": 7.965, "b": 5.324, "c": 7.108, "beta": 91.97}, "sites": [["Ca", "2a", 0, 0, 0], ["Mo", "2c", 0, 0, 0.5], ["P", "4i", 0.3632, 0, 0.7308], ["O", "4i", 0.2425, 0, 0.5548], ["O", "4i", 0.281, 0, 0.9169], ["O", "8j", 0.0267, 0.2601, 0.2862]], "relaxed_in": "r²SCAN+U (U = 2.7 eV on Mo)", "starting_structure": "a calculated one from the Open Quantum Materials Database"}, "values": {"electron_mass_mₑ": 16, "electron_masses_by_direction_mₑ": {"along a": 7.6, "along b": 17, "normal to the ab plane": "over 50"}, "electron_density_of_states_mass_mₑ": 15, "effective_density_of_conduction_states_at_300_K_per_cm3": 1.4e+21, "distance_to_the_next_conduction_band_of_its_spin_eV": 1.19, "hole_mass_mₑ": 6.8, "hole_masses_by_direction_mₑ": {"at 3° from the normal to the bc plane": 5.2, "along b": 5.4, "at 3° from c": 15}, "hole_density_of_states_mass_mₑ": 5.3, "effective_density_of_valence_states_at_300_K_per_cm3": 3e+20, "distance_to_the_next_valence_band_of_its_spin_eV": 0.55}, "ground_state": {"method": "r²SCAN+U", "program": "dft", "energy_above_hull_meV_per_atom": 5, "magnetic_order": "antiferromagnetic"}, "notes_on_the_results": {"notes": ["Electrons: 7.56 mₑ along a, 16.9 along b and 3900 normal to the ab plane, with a harmonic mean of 15.6. Their density-of-states mass, with all bands and valleys, is 14.9 mₑ. At the edge's own wavevector, the next band of its spin lies 1.26 eV higher. Among the states within 0.1 eV of the edge, that vertical distance falls to about 1.19 eV.", "The magnetic cell is twice as large as the crystal's primitive cell. That folds the bands, so the next band can be the same one, brought from another wavevector."]}, "run_times": {"this_property": ["r²SCAN+U single point with band energies, 4 runs (24 atoms, 144 k-points, spin-polarised): from 39 s (bands at 101 k-points) to 98 s (bands at 320 k-points) on 16 vCPUs (AMD EPYC), summing to 5.2 min.", "BoltzTraP2, band interpolation and Boltzmann transport (24 atoms, 4 bands, 336 irreducible k-points): 3 s on 4 vCPUs (AMD EPYC).", "Together these used 83 vCPU-minutes."]}}